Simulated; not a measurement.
{"formula": "PdRe2O8", "space_group": "P-3", "property": "electric field gradients and quadrupole couplings", "method": {"name": "r²SCAN+rVV10", "program": "dft", "known_error": "In our tests on 74 crystals, none a known magnet or with a U, 83 quadrupole couplings lay typically 10% from the measured ones, but small ones can be far off, and in four salts with nearly degenerate d orbitals Fe's Mössbauer splittings were mostly 1.6 to 3 times too large."}, "notes": ["The gradients are for atoms at rest. Vzz is the tensor's principal value of largest size. A coupling is the size of eQVzz/h, for the isotope's tabulated quadrupole moment Q (Stone, IAEA, INDC(NDS)-0833, 2021). A site's number counts its element's sites in the structure's order. The gradients are calculated with harder PAW data than usual, which can change the gradients at elements other than Re by about a tenth.", "Spin–orbit coupling is left out, which can move the gradients at and beside Re. In our tests it moved some heavy elements' by next to nothing, and Bi's in Bi₂Se₃ by over half.", "The gradients are those of the magnetic state, whose order, uneven filling of the orbitals or slight distortion can give a site a gradient or an asymmetry that the structure's symmetry forbids. Where it makes a site's atoms differ, the largest is given. An NQR line leaves out the hyperfine field of that order, which would split it.", "The remaining notes are on the crystal's structure and ground state.", "Without a U, the gap in r²SCAN+rVV10 of a compound with moments on an open d shell can be several times too narrow.", "r²SCAN+rVV10 can choose the wrong magnetic order, or give one to a crystal that really has none."], "caution": "The crystal's structure or ground state is in some doubt; see the notes after the results.", "values": {"sites": {"Pd": {"Vzz_1e21_V_per_m2": null}, "Re": {"Vzz_1e21_V_per_m2": -3.26, "asymmetry": 0.0, "Vzz_axis": "along c (towards a neighbouring O)", "isotope": "187Re", "quadrupole_coupling_size_MHz": 153, "highest_NQR_line_MHz": 45.9}, "O1": {"Vzz_1e21_V_per_m2": 1.81, "asymmetry": 0.0, "isotope": "17O", "quadrupole_coupling_size_MHz": 1.12, "highest_NQR_line_MHz": 0.337}, "O2": {"Vzz_1e21_V_per_m2": 5.02, "asymmetry": 0.64, "isotope": "17O", "quadrupole_coupling_size_MHz": 3.11, "highest_NQR_line_MHz": 0.873}}}, "structure": {"cell": {"a": 5.338, "c": 7.121}, "sites": [["Pd", "1a", 0, 0, 0], ["Re", "2d", "1/3", "2/3", 0.2608], ["O", "2d", "1/3", "2/3", 0.4998], ["O", "6g", 0.0433, 0.344, 0.1791]], "relaxed_in": "r²SCAN+rVV10", "starting_structure": "a guess, made by putting other elements into another crystal's structure, and relaxing or resizing it with learned potentials"}, "ground_state": {"method": "r²SCAN+rVV10", "program": "dft", "energy_above_hull_meV_per_atom": 19, "magnetic_order": "ferromagnetic", "kind_of_order_is_decided_in_this_method": false}, "notes_on_the_results": {"notes": ["In 10²¹ V/m², Vzz comes out as −0.11 (asymmetry 0.00) at Pd. That isn't given as a value, since it's what is left of large parts that cancel, on which our codes have disagreed.", "By Löwdin's projections, Re's d orbitals hold 4.58 electrons, and dxy + dx²−y² − (dxz + dyz)/2 − dz² is −0.06, with z along the axis of Vzz. These counts move charge from anions to cations, so they compare only between sites with like neighbours, and to about 0.03 electron. A positive imbalance makes Vzz more positive, but uneven p orbitals, which aren't counted, often outweigh it.", "The remaining notes are on the crystal's structure and ground state.", "The magnetic order is undecided, since the lowest states are too close to rank with confidence.", "The gap depends on the order: in r²SCAN+rVV10 and on the same k-points, another state, with opposed spins and no net moment, has a gap that is 0.06 eV wider."]}, "run_times": {"this_property": ["r²SCAN+rVV10 single point with electric field gradients (11 atoms, 294 k-points, spin-polarised, 800 eV cutoff): 60 s on 16 vCPUs (Intel Xeon).", "r²SCAN+rVV10 single point (11 atoms, 294 k-points, spin-polarised): 27 s on 16 vCPUs (Intel Xeon).", "Together these used 23 vCPU-minutes."]}}